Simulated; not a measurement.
{"formula": "Na2Ni(CN)4·3H2O", "space_group": "P-1", "property": "electric field gradients and quadrupole couplings", "method": {"name": "r²SCAN+rVV10", "program": "our DFT code", "known_error": "In our tests on 74 crystals, 83 quadrupole couplings of various elements lay typically 10% from the measured ones, and within 25% four times in five, though small ones can be far off."}, "notes": ["The gradients are for atoms at rest. Vzz is the tensor's principal value of largest size. A coupling is the size of eQVzz/h, for the isotope's tabulated quadrupole moment Q (Stone, IAEA, INDC(NDS)-0833, 2021). A site's number counts its element's sites in the structure's order.", "Our tests had no ²H, and no ¹⁴N in a molecule. Where water or a CH₃, NH₃ or NH₄ group turns, a measured coupling is an average, and can be far smaller.", "The remaining notes are on the crystal's structure and ground state.", "The gap in r²SCAN+rVV10 is typically 20 to 30% too narrow, by our tests."], "caution": "Some of these results are doubtful; see the notes after them.", "values": {"sites": {"Na1": {"Vzz_1e21_V_per_m2": 1.0, "asymmetry": 0.3, "Vzz_axis": "towards a neighbouring N", "isotope": "23Na", "quadrupole_coupling_size_MHz": 2.51, "highest_NQR_line_MHz": 1.27}, "Na2": {"Vzz_1e21_V_per_m2": -0.53, "asymmetry": 0.41, "Vzz_axis": "towards a neighbouring O", "isotope": "23Na", "quadrupole_coupling_size_MHz": 1.35, "highest_NQR_line_MHz": 0.691}, "Na3": {"Vzz_1e21_V_per_m2": -0.57, "asymmetry": 0.22, "Vzz_axis": "at 24° to its shortest bond (to O)", "isotope": "23Na", "quadrupole_coupling_size_MHz": 1.44, "highest_NQR_line_MHz": 0.726}, "Na4": {"Vzz_1e21_V_per_m2": -0.47, "asymmetry": 0.33, "Vzz_axis": "at 23° to its shortest bond (to O)", "isotope": "23Na", "quadrupole_coupling_size_MHz": 1.18, "highest_NQR_line_MHz": 0.603}, "Na5": {"Vzz_1e21_V_per_m2": -0.74, "asymmetry": 0.55, "Vzz_axis": "towards a neighbouring O", "isotope": "23Na", "quadrupole_coupling_size_MHz": 1.86, "highest_NQR_line_MHz": 0.974}, "Ni1": {"Vzz_1e21_V_per_m2": -4.46, "asymmetry": 0.03, "isotope": "61Ni", "quadrupole_coupling_size_MHz": 17.5, "highest_NQR_line_MHz": 8.73}, "Ni2": {"Vzz_1e21_V_per_m2": -3.79, "asymmetry": 0.03, "isotope": "61Ni", "quadrupole_coupling_size_MHz": 14.9, "highest_NQR_line_MHz": 7.43}, "C1": {"Vzz_1e21_V_per_m2": -5.92, "asymmetry": 0.1}, "C2": {"Vzz_1e21_V_per_m2": -5.65, "asymmetry": 0.14}, "C3": {"Vzz_1e21_V_per_m2": -5.95, "asymmetry": 0.09}, "C4": {"Vzz_1e21_V_per_m2": -5.91, "asymmetry": 0.08}, "C5": {"Vzz_1e21_V_per_m2": -5.77, "asymmetry": 0.08}, "C6": {"Vzz_1e21_V_per_m2": -5.86, "asymmetry": 0.11}, "C7": {"Vzz_1e21_V_per_m2": -6.04, "asymmetry": 0.09}, "C8": {"Vzz_1e21_V_per_m2": -5.81, "asymmetry": 0.12}, "O1": {"Vzz_1e21_V_per_m2": -14.7, "asymmetry": 0.79, "isotope": "17O", "quadrupole_coupling_size_MHz": 9.09, "highest_NQR_line_MHz": 2.49}, "O2": {"Vzz_1e21_V_per_m2": -14.7, "asymmetry": 0.79, "isotope": "17O", "quadrupole_coupling_size_MHz": 9.07, "highest_NQR_line_MHz": 2.49}, "O3": {"Vzz_1e21_V_per_m2": -14.3, "asymmetry": 0.82, "isotope": "17O", "quadrupole_coupling_size_MHz": 8.88, "highest_NQR_line_MHz": 2.42}, "O4": {"Vzz_1e21_V_per_m2": -14.8, "asymmetry": 0.79, "isotope": "17O", "quadrupole_coupling_size_MHz": 9.16, "highest_NQR_line_MHz": 2.51}, "O5": {"Vzz_1e21_V_per_m2": -14.5, "asymmetry": 0.81, "isotope": "17O", "quadrupole_coupling_size_MHz": 8.97, "highest_NQR_line_MHz": 2.45}, "O6": {"Vzz_1e21_V_per_m2": -14.9, "asymmetry": 0.77, "isotope": "17O", "quadrupole_coupling_size_MHz": 9.21, "highest_NQR_line_MHz": 2.53}, "N1": {"Vzz_1e21_V_per_m2": -7.04, "asymmetry": 0.16, "isotope": "14N", "quadrupole_coupling_size_MHz": 3.48, "highest_NQR_line_MHz": 2.75}, "N2": {"Vzz_1e21_V_per_m2": -7.26, "asymmetry": 0.24, "isotope": "14N", "quadrupole_coupling_size_MHz": 3.59, "highest_NQR_line_MHz": 2.91}, "N3": {"Vzz_1e21_V_per_m2": -6.96, "asymmetry": 0.17, "isotope": "14N", "quadrupole_coupling_size_MHz": 3.44, "highest_NQR_line_MHz": 2.72}, "N4": {"Vzz_1e21_V_per_m2": -7.01, "asymmetry": 0.2, "isotope": "14N", "quadrupole_coupling_size_MHz": 3.46, "highest_NQR_line_MHz": 2.77}, "N5": {"Vzz_1e21_V_per_m2": -7.4, "asymmetry": 0.22, "isotope": "14N", "quadrupole_coupling_size_MHz": 3.66, "highest_NQR_line_MHz": 2.95}, "N6": {"Vzz_1e21_V_per_m2": -7.05, "asymmetry": 0.11, "isotope": "14N", "quadrupole_coupling_size_MHz": 3.48, "highest_NQR_line_MHz": 2.71}, "N7": {"Vzz_1e21_V_per_m2": -7.34, "asymmetry": 0.17, "isotope": "14N", "quadrupole_coupling_size_MHz": 3.63, "highest_NQR_line_MHz": 2.88}, "N8": {"Vzz_1e21_V_per_m2": -7.34, "asymmetry": 0.23, "isotope": "14N", "quadrupole_coupling_size_MHz": 3.63, "highest_NQR_line_MHz": 2.92}, "H1": {"Vzz_1e21_V_per_m2": 3.95, "asymmetry": 0.11, "isotope": "2H", "quadrupole_coupling_size_MHz": 0.273, "highest_NQR_line_MHz": 0.213}, "H2": {"Vzz_1e21_V_per_m2": 3.96, "asymmetry": 0.12, "isotope": "2H", "quadrupole_coupling_size_MHz": 0.274, "highest_NQR_line_MHz": 0.213}, "H3": {"Vzz_1e21_V_per_m2": 3.67, "asymmetry": 0.13, "isotope": "2H", "quadrupole_coupling_size_MHz": 0.254, "highest_NQR_line_MHz": 0.199}, "H4": {"Vzz_1e21_V_per_m2": 3.61, "asymmetry": 0.13, "isotope": "2H", "quadrupole_coupling_size_MHz": 0.249, "highest_NQR_line_MHz": 0.195}, "H5": {"Vzz_1e21_V_per_m2": 4.15, "asymmetry": 0.12, "isotope": "2H", "quadrupole_coupling_size_MHz": 0.287, "highest_NQR_line_MHz": 0.224}, "H6": {"Vzz_1e21_V_per_m2": 4.06, "asymmetry": 0.12, "isotope": "2H", "quadrupole_coupling_size_MHz": 0.281, "highest_NQR_line_MHz": 0.219}, "H7": {"Vzz_1e21_V_per_m2": 3.63, "asymmetry": 0.13, "isotope": "2H", "quadrupole_coupling_size_MHz": 0.251, "highest_NQR_line_MHz": 0.196}, "H8": {"Vzz_1e21_V_per_m2": 3.71, "asymmetry": 0.13, "isotope": "2H", "quadrupole_coupling_size_MHz": 0.256, "highest_NQR_line_MHz": 0.201}, "H9": {"Vzz_1e21_V_per_m2": 3.99, "asymmetry": 0.12, "isotope": "2H", "quadrupole_coupling_size_MHz": 0.276, "highest_NQR_line_MHz": 0.215}, "H10": {"Vzz_1e21_V_per_m2": 4.02, "asymmetry": 0.11, "isotope": "2H", "quadrupole_coupling_size_MHz": 0.277, "highest_NQR_line_MHz": 0.216}, "H11": {"Vzz_1e21_V_per_m2": 4.14, "asymmetry": 0.12, "isotope": "2H", "quadrupole_coupling_size_MHz": 0.286, "highest_NQR_line_MHz": 0.223}, "H12": {"Vzz_1e21_V_per_m2": 4.25, "asymmetry": 0.11, "isotope": "2H", "quadrupole_coupling_size_MHz": 0.294, "highest_NQR_line_MHz": 0.229}}}, "structure": {"cell": {"a": 7.03, "b": 8.769, "c": 15.044, "alpha": 89.44, "beta": 87.59, "gamma": 83.23}, "sites": [["Na", "1a", 0, 0, 0], ["Na", "1g", 0, 0.5, 0.5], ["Na", "2i", 0.2362, 0.0691, 0.1942], ["Na", "2i", 0.3171, 0.4227, 0.311], ["Na", "2i", 0.4544, 0.2571, 0.7564], ["Ni", "2i", 0.2464, 0.511, 0.9877], ["Ni", "2i", 0.2483, 0.9902, 0.5165], ["C", "2i", 0.1929, 0.465, 0.8734], ["C", "2i", 0.2137, 0.316, 0.0241], ["C", "2i", 0.2202, 0.7932, 0.5502], ["C", "2i", 0.2384, 0.0437, 0.634], ["C", "2i", 0.2744, 0.1876, 0.4824], ["C", "2i", 0.2631, 0.9343, 0.3996], ["C", "2i", 0.2781, 0.7093, 0.9565], ["C", "2i", 0.3009, 0.5531, 0.1018], ["O", "2i", 0.033, 0.8896, 0.1438], ["O", "2i", 0.0544, 0.6108, 0.3564], ["O", "2i", 0.0567, 0.2796, 0.2648], ["O", "2i", 0.4619, 0.4194, 0.6312], ["O", "2i", 0.4992, 0.2111, 0.2393], ["O", "2i", 0.4961, 0.9077, 0.1196], ["N", "2i", 0.16, 0.4358, 0.8006], ["N", "2i", 0.1923, 0.1936, 0.0499], ["N", "2i", 0.2005, 0.6686, 0.5732], ["N", "2i", 0.2369, 0.0717, 0.7095], ["N", "2i", 0.2869, 0.3132, 0.4594], ["N", "2i", 0.2993, 0.8364, 0.9394], ["N", "2i", 0.2767, 0.8968, 0.3253], ["N", "2i", 0.3331, 0.582, 0.1746], ["H", "2i", 0.0165, 0.6435, 0.7709], ["H", "2i", 0.0222, 0.7244, 0.6809], ["H", "2i", 0.0334, 0.3928, 0.6918], ["H", "2i", 0.0735, 0.1024, 0.812], ["H", "2i", 0.095, 0.7859, 0.1508], ["H", "2i", 0.1025, 0.7095, 0.3495], ["H", "2i", 0.3567, 0.497, 0.6161], ["H", "2i", 0.4168, 0.0197, 0.9012], ["H", "2i", 0.4145, 0.8671, 0.7322], ["H", "2i", 0.4356, 0.7729, 0.8175], ["H", "2i", 0.4554, 0.8652, 0.0654], ["H", "2i", 0.5074, 0.6337, 0.4244]], "relaxed_in": "r²SCAN+rVV10", "starting_structure": "a measured one from the Crystallography Open Database"}, "ground_state": {"method": "r²SCAN+rVV10", "program": "our DFT code", "energy_above_hull_meV_per_atom": 172, "magnetic_order": "none"}, "notes_on_the_results": {"notes": ["The gradient at Ni1 and Ni2 is less sure than the known error says. In our repeats of gradients over 0.3 × 10²¹ V/m² that passed our other checks, our DFT code's and VASP's sizes differed by over a quarter at 17 of 48 sites of Ni and 12 of 44 of Ir, against 4% of all others.", "Where the asymmetry is near 1, Vzz's sign and axis say little.", "The remaining notes are on the crystal's structure and ground state.", "Its volume ends 7% smaller than in the measured structure from which it began."]}, "run_times": {"this_property": ["Our DFT code, r²SCAN+rVV10 single point with electric field gradients (80 atoms, 48 k-points): 48 s on 16 vCPUs (AMD EPYC)."]}}